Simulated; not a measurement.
{"formula": "ScRh4In3", "space_group": "I4/mmm", "property": "surface energy and work function", "of": {"face": "(1 0 1)", "terminations": ["half a plane of Rh, with In at 0.54 Å, Rh at 1.07 Å, In at 1.61 Å, Rh at 2.14 Å and Sc at 2.67 Å beneath it as cut", "half a plane of Rh, with In at 0.53 Å, Rh at 1.06 Å and Sc at 1.60 Å beneath it as cut"]}, "method": {"name": "r²SCAN on a slab", "program": "dft", "known_error": "In our r²SCAN tests, work functions were 0.2 eV too low on average and up to 0.7 (37 faces of 16 crystals), and five elements' mean surface energies within 21% of measurement; compounds' are untested."}, "notes": ["The surface stress is rough: in our test on one face of a metal, it went from 0.8 to 1.9 N/m with the mesh and the thickness.", "The cut leaves half of one plane on each side, and a face that ends in a whole plane can have very different values.", "The cut breaks 26.0 Rh–In (2.76 to 2.78 Å), 16.3 Rh–Rh (3.18 to 3.22 Å), 9.8 In–In (3.20 Å), 6.5 Sc–In (3.20 Å) and 6.5 Sc–Rh (2.78 Å) bonds per nm², for the two new faces together.", "The slab's two sides differ, so its energy and stress are their means, and any pair of numbers is in the order of the terminations.", "The slab is bare and stoichiometric. A learned potential (PET-OMat) chose its cut and starting positions, from which r²SCAN relaxed it, with its middle held. A reconstruction may have been missed, and no other thickness was tried."], "structure": {"cell": {"a": 4.53, "c": 12.785}, "sites": [["Sc", "2a", 0, 0, 0], ["Rh", "8g", 0, 0.5, 0.1258], ["In", "2b", 0, 0, 0.5], ["In", "4e", 0, 0, 0.2495]], "relaxed_in": "r²SCAN", "starting_structure": "a calculated one from the Alexandria database", "slab": {"atoms": 48, "thickness_A": 12.8, "surface_cell": {"a": 7.15, "b": 9.06, "gamma": 71.5}}}, "values": {"mean_surface_energy_J_per_m2": 1.68, "work_function_eV": [4.59, 4.34], "mean_tensile_surface_stress_averaged_over_directions_N_per_m": 2.2, "outer_atoms_move_out_from_slab_middle_A": [{"Rh": -0.38}, {"Rh": -0.28}]}, "ground_state": {"method": "r²SCAN", "program": "dft", "energy_above_hull_meV_per_atom": 0, "magnetic_order": "none"}, "notes_on_the_results": {"notes": ["Another cut of this face gives 1.7 J/m², as the mean of its two sides.", "Another cut of this face gives 1.73 J/m²."]}, "run_times": {"this_property": ["The learned potential PET-OMat, first guess at the structure, which DFT may not use (8 atoms): 11 s on 4 vCPUs (AMD EPYC).", "The learned potential PET-OMat, screening and relaxations of candidate slabs, 3 runs (at most 112 atoms): from 19 s (1 face) to 2.0 min (14 faces) on 16 vCPUs (AMD EPYC), summing to 2.8 min.", "r²SCAN relaxation in a fixed cell (40 atoms, 24 k-points, cell with vacuum, 4 steps): 5 s on one H100 GPU.", "r²SCAN relaxation in a fixed cell (16 atoms, 64 k-points, cell with vacuum, 4 steps): 18 s on 4 vCPUs (Intel Xeon 6975P-C).", "r²SCAN relaxation in a fixed cell, 3 runs (cell with vacuum): from 29 s (24 atoms, 64 k-points, 4 steps) to 3.0 min (48 atoms, 24 k-points, 6 steps) on 16 vCPUs, summing to 5.9 min.", "r²SCAN single point, 7 runs: from 37 s (8 atoms, 1,740 k-points) to 3.7 min (48 atoms, 48 k-points, cell with vacuum) on 16 vCPUs, summing to 11 min.", "r²SCAN single point, 2 runs: 28 s (8 atoms, 1,584 k-points) and 54 s (16 atoms, 144 k-points, cell with vacuum) on 4 vCPUs.", "Together these used 5.4 vCPU-hours and 5 s of an H100.", "These runs were for 5 cuts of its faces together."]}}